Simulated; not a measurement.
{"formula": "C24H12B2N4O4", "space_group": "P-1", "property": "spin–orbit splittings at the band edges", "method": {"name": "r²SCAN with spin–orbit coupling", "program": "dft", "known_error": "In our tests on 11 semiconductors with no atom heavier than tellurium, r²SCAN's split-off energies were typically 5% under the measured ones (in Carrier and Wei, arXiv:cond-mat/0403409), while its gaps are usually too narrow, and its spin splittings have had only one test against measurement (Sakano et al., arXiv:1205.3005)."}, "notes": ["The bands, and so the gap, were made self-consistent with spin–orbit coupling, with no atom moved.", "The crystal has an inversion, which with time reversal keeps every level twofold, so no band's spins are split.", "Coordinates of k are in the reciprocal axes of the conventional cell."], "caution": "The crystal's structure or ground state is in some doubt; see the notes after the results.", "values": {"r²SCAN_gap_without_the_coupling_eV": 0.86, "r²SCAN_gap_with_the_coupling_eV": 0.86, "valence_top_at": "near k = (0.19, 0.23, 0.29)", "conduction_bottom_at": "near k = (−0.22, 0.22, 0.21)", "valence_spin_splitting_meV": 0, "valence_spin_splitting_coefficient_α_eV_Å": 0, "conduction_spin_splitting_meV": 0, "conduction_spin_splitting_coefficient_α_eV_Å": 0}, "structure": {"cell": {"a": 7.057, "b": 8.482, "c": 9.047, "alpha": 68.12, "beta": 83.23, "gamma": 74.91}, "sites": [["C", "2i", 0.0145, 0.047, 0.2958], ["C", "2i", 0.0545, 0.8673, 0.3643], ["C", "2i", 0.0803, 0.3851, 0.8771], ["C", "2i", 0.1709, 0.1232, 0.2879], ["C", "2i", 0.2387, 0.7675, 0.4219], ["C", "2i", 0.2865, 0.3474, 0.8864], ["C", "2i", 0.2987, 0.0343, 0.9743], ["C", "2i", 0.3557, 0.0231, 0.3456], ["C", "2i", 0.3713, 0.4927, 0.8432], ["C", "2i", 0.3939, 0.1748, 0.9408], ["C", "2i", 0.3942, 0.8412, 0.414], ["C", "2i", 0.4, 0.8657, 0.0324], ["H", "2i", 0.1305, 0.8756, 0.7456], ["H", "2i", 0.1491, 0.264, 0.2363], ["H", "2i", 0.1439, 0.066, 0.9503], ["H", "2i", 0.3285, 0.7598, 0.0559], ["H", "2i", 0.4714, 0.089, 0.3359], ["H", "2i", 0.4634, 0.238, 0.54], ["B", "2i", 0.0416, 0.5911, 0.4686], ["O", "2i", 0.0707, 0.2414, 0.6072], ["O", "2i", 0.2324, 0.5945, 0.4881], ["N", "2i", 0.089, 0.5881, 0.1273], ["N", "2i", 0.436, 0.6145, 0.8059]], "relaxed_in": "r²SCAN+rVV10", "starting_structure": "a measured one from the Crystallography Open Database"}, "ground_state": {"method": "r²SCAN+rVV10", "program": "dft", "energy_above_hull_meV_per_atom": 396, "magnetic_order": "none"}, "notes_on_the_results": {"notes": ["Without the coupling, neither edge is a threefold level that lies clear of the other bands, so no split-off energy is given.", "The remaining notes are on the crystal's structure and ground state.", "Its volume ends 6% smaller than in the measured structure from which it began. The calculation leaves out thermal and zero-point expansion.", "In our tests on crystals of molecules, so narrow a gap in r²SCAN+rVV10 was typically 25 to 40% narrower than HSE06's, which may itself be too narrow."]}, "run_times": {"this_property": ["r²SCAN single point, 2 runs (46 atoms): 6 s (24 k-points) and 15 s (80 k-points) on 16 vCPUs (AMD EPYC).", "r²SCAN single point with band energies, 3 runs (46 atoms, 60 k-points): from 12 s (bands at 15 k-points) to 25 s (bands at 60 k-points) on 16 vCPUs, summing to 61 s.", "r²SCAN+SOC single point with band energies (46 atoms, 36 k-points, with a search for the band edges over many further k-points): 34 s on 16 vCPUs (AMD EPYC).", "Together these used 31 vCPU-minutes."]}}